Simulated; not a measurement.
{"formula": "La2Pd2SiAs", "space_group": "P-6m2", "property": "Bader charges", "method": {"name": "r²SCAN, with Bader's analysis of the density", "program": "our DFT code", "known_error": "In our tests on over 100 crystals, our DFT code's and VASP's mean charges of an element differed by 0.01 e in the median, and by about 0.3 e at most, in perchlorates, where our DFT code's match a calculation with all the electrons."}, "notes": ["Sites are numbered by element in the order of the structure's list, and are given only where an element's atoms differ by 0.05 e or more.", "A Bader charge is not an oxidation state: in a salt it's usually smaller, and in an alloy it also counts how the atoms share the space.", "Our own script averages the atoms' charges, and gives any maximum of the density on a bond between two like atoms of a non-metal or metalloid to those atoms.", "Electrons between the atoms, as in an electride, count as an atom's unless the density has a maximum there."], "structure": {"cell": {"a": 4.327, "c": 8.349}, "sites": [["La", "2g", 0, 0, 0.2504], ["Pd", "1c", "1/3", "2/3", 0], ["Pd", "1f", "2/3", "1/3", 0.5], ["Si", "1d", "1/3", "2/3", 0.5], ["As", "1e", "2/3", "1/3", 0]], "relaxed_in": "r²SCAN", "starting_structure": "a calculated one from the Open Quantum Materials Database"}, "values": {"mean_charges_e": {"La": 1.64, "Pd": -0.86, "Si": -0.64, "As": -0.93}, "charges_of_unlike_sites_e": {"Pd1": -0.67, "Pd2": -1.04}, "mean_basin_volumes_Å3": {"La": 21.8, "Pd": 22.7, "Si": 22.5, "As": 23.9}}, "ground_state": {"method": "r²SCAN", "program": "our DFT code", "energy_above_hull_meV_per_atom": 68, "magnetic_order": "none"}, "run_times": {"this_property": ["Our DFT code, r²SCAN single point with Bader charges (6 atoms, 864 k-points): 25 s on 4 vCPUs (AMD EPYC)."]}}